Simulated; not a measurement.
{"subject": "A step of wet etching: the Ge–O bond of Ge(GeH₃)(OH)₂–OGeH₃, attacked in water by F⁻, with 3 further water molecules", "context": "The cluster is a free molecule that stands for one site of germanium's native oxide, with no lattice to hold it. The etchant is met in ammonium fluoride and buffered HF. Clusters and etchants are crossed systematically, so this needn't be a workable etch, and one step's rate isn't a film's etch rate.", "cluster_smiles": "[OH][Ge:1]([OH])([GeH3])[O:2][GeH3]", "etchant_smiles": "[F-:3]", "numbered_atoms": "1 is the centre, 2 leaves it, and 3 or an atom like it attacks. Protons on N, O, S and halogens are free to move, so the names are of the starting forms.", "total_charge": -1, "method": {"search": "A learned potential (OrbMol-v2), with a correction for the solvent that we fitted to DFT, searched at random for the complexes, intermediates and saddles, with protons passing directly or by way of the other molecules. It kept only paths on which the named etchant breaks the named bond, though a water may bind the centre too, and which leave the cluster's other bonds whole. So an attack by another of the molecules, on another bond or on a capping group may be faster. Most of that search ran on a quicker network that we taught to copy the potential, which then refined the lowest. All structures are closed shells, so no path by way of radicals, or of the solid's own electrons and holes, was searched.", "structures_and_vibrations": "B3LYP-D4 in PySCF, in a C-PCM continuum of water with SMD's radii (but at least 2 Å for metals), then converged the lowest candidates, followed each saddle downhill to both its ends by relaxations in short steps, and gave the vibrations, by differences of its forces. Its basis is def2-SVP on H to F, and def2-TZVP on heavier atoms without the main groups' f functions, with diffuse functions on N, chalcogens and halogens. Every structure, vibration and energy here is from DFT or beyond. ", "energies": "Final energies are single points by PySCF, in the def2-TZVPD basis with density fitting, in SMD's continuum of water at 25 °C, with SMD18's radii for Br and I and at least 2 Å for each metal. Elements past Kr have def2's scalar-relativistic core potentials, and there is no other relativity, no spin–orbit coupling and no counterpoise correction. The second continuum is C-PCM, with 1.2 times the van der Waals radii (1.32 Å for H, and at least 2.4 Å for metals) and no surface tensions. The values in a vacuum are on the same structures. There most ions with two or more negative charges don't bind their last electrons, which only the basis holds in. CCSD(T) is a composite estimate of its basis limit in a vacuum, with ωB97M-V's solvation energy added: Hartree–Fock in quadruple zeta, MP2's correlation extrapolated from triple and quadruple zeta (both by PySCF), and Psi4's DLPNO-CCSD(T) less its local MP2 in triple zeta, with its normal cut-offs, but for a tight one on pairs and looser ones on triples. The bases are jun-cc-pV(n+d)Z for H, B to F and Al to Cl, cc-pwCVnZ for the d block, and aug-cc-pwCVnZ less its highest diffuse shell for the heavier p block, with core potentials from Cu on. The d block's outer cores and the heavier p block's d shells are correlated, and other cores are frozen. On 14 small reactions of ours, the local approximation was 0.014 eV (0.6% of their mean size) from canonical CCSD(T) on average, and at most 0.04 eV (3%), and bound every complex a little too weakly.", "charges_and_bond_orders": "Charges, Wiberg's bond orders (both in intrinsic atomic orbitals) and frontier levels are ωB97M-V's in SMD. Atoms are numbered by their lines in that point's own structure, and angles are in degrees.", "free_energies": "A free energy adds to each method's energy the zero-point and thermal terms of a rigid rotor and harmonic oscillator, with Grimme's free-rotor entropy for soft modes, at 1 mol/L. Each state is the lowest arrangement that was found for it, with no symmetry number or entropy of conformers, so values are for one bond. Changes of conformer and of hydrogen bonds, the moves of protons away from an intermediate's centre or within the reactants' and products' complexes, and a metal's uptake of water are all taken to be fast.", "barriers_and_rates": "The barrier is the largest rise in free energy along the path, from the separate reactants, their complex, or any intermediate that is reached before that rise's top. B3LYP-D4, with estimated thermal terms, judges which minima off the path are so reached. But where such a minimum seemed deep enough to raise the barrier, and its way in lay within about 30 kJ/mol of that top, ωB97M-V at 25 °C settles it for all methods. Every method's barrier is along the path that is lowest by ωB97M-V, which needn't be its own lowest. Rates are Eyring's, with no tunnelling or recrossing. The continuum is that of pure water at 25 °C at every temperature, which is a rough stand-in for a hot or concentrated bath, and its own entropy is counted in the energy. Bringing molecules together costs a gas's entropy here, so a barrier from the separate reactants probably grows too fast with temperature, by roughly 15 kJ/mol in 100 K, and these rates give no reliable activation energy."}, "known_errors": "These calculations missed their check against measurements, in every method. On 31 measured rates of molecules in water, ωB97M-V's barriers are 13 kJ/mol (17%) off on average, which is over a hundredfold in rate. It orders 49 of 53 clearly different pairs of molecules' rates rightly, but its differences are about as far off as the measured ones are large. Against 19 etch rates of Si, Ge and their compounds, each taken as one site's barrier, it's 27 kJ/mol (30%) off, and orders only 16 of 21 clear pairs rightly, so it doesn't predict selectivities. Its 22 activation energies are 30 kJ/mol (51%) too low on average. No molecule tested an oxidation, fluoride's attack on Si, or any bond of Si or Ge but Si–O, and nothing tested HfO₂, ZrO₂, a low-k film or any III–V compound but AlN. In our own tests, three new searches in place of the one, with an earlier and less thorough way of following them up, moved 102 barriers by 4 kJ/mol (6%) on average, 13 of them by over 10, and by at most 26. Converging and vibrating the structures again in a triple-zeta basis on every atom moved 21 smaller cases' barriers by 1.2 kJ/mol (1.4%) on average, and by at most 4. The forces leave out the grid's response. Adding it, on a finer grid, moved 34 structures' free energies by 0.3 kJ/mol on average (0.4% of a typical barrier), and by at most 3.", "separate_reactants": {"about": "The zero of every level is the cluster alone at 1 mol/L, and the etchant together with its waters at 1 mol/L, each in the continuum.", "cluster": {"centre": "Ge2", "centre's_charge": 1.36, "centre's_neighbours": [{"atoms": "Ge2–O5", "group": "O(Ge), which leaves", "length_ang": 1.791, "bond_order": 0.76, "charge": -0.95, "hydrogen_bonds_accepted": 0}, {"atoms": "Ge2–O1", "group": "OH", "length_ang": 1.803, "bond_order": 0.75, "charge": -0.88, "hydrogen_bonds_accepted": 0, "angle_from_the_leaving_atom": 104}, {"atoms": "Ge2–O3", "group": "OH", "length_ang": 1.807, "bond_order": 0.74, "charge": -0.89, "hydrogen_bonds_accepted": 0, "angle_from_the_leaving_atom": 107}, {"atoms": "Ge2–Ge4", "group": "GeH₃", "length_ang": 2.442, "bond_order": 0.89, "charge": 0.25, "angle_from_the_leaving_atom": 115}], "highest_filled_eV": -9.857, "lowest_empty_eV": 0.754}, "etchant_with_its_waters": {"molecules": "F⁻ + 3 H₂O", "highest_filled_eV": -11.043, "imaginary_modes_counted_as_real_per_cm": ["44i"]}}, "mechanism": "associative: the centre takes a new group, and the bond breaks afterwards", "lowest_path_found": [{"point": "the reactants' complex", "molecules": "Ge₃H₈O₃ + F⁻ + 3 H₂O", "free_energy_at_25_C_kJ_per_mol": {"ωB97M-V": 27.9, "PBE0-D3(BJ)": 24.6, "r²SCAN-D4": 18.5, "LC-ωPBE-D3(BJ)": 32.4, "ωB97M-V in C-PCM": 16.0}, "energy_without_thermal_terms_by_ωB97M-V_kJ_per_mol": -56.6, "centre": "Ge2", "centre's_charge": 1.32, "centre's_neighbours": [{"atoms": "Ge2–O5", "group": "O(Ge), which leaves", "length_ang": 1.812, "bond_order": 0.71, "charge": -0.93, "hydrogen_bonds_accepted": 1}, {"atoms": "Ge2–O1", "group": "OH", "length_ang": 1.789, "bond_order": 0.81, "charge": -0.91, "hydrogen_bonds_accepted": 0, "angle_from_the_leaving_atom": 104}, {"atoms": "Ge2–O3", "group": "OH", "length_ang": 1.8, "bond_order": 0.77, "charge": -0.91, "hydrogen_bonds_accepted": 0, "angle_from_the_leaving_atom": 106}, {"atoms": "Ge2–Ge4", "group": "GeH₃", "length_ang": 2.43, "bond_order": 0.93, "charge": 0.28, "angle_from_the_leaving_atom": 113}]}, {"point": "saddle 1", "what": "Between the two ends of its descents, Ge2–F7 forms.", "unstable_mode_per_cm": "76i", "that_mode_mostly_changes": ["Ge2–F7"], "free_energy_at_25_C_kJ_per_mol": {"ωB97M-V": 43.5, "PBE0-D3(BJ)": 48.1, "r²SCAN-D4": 39.1, "LC-ωPBE-D3(BJ)": 50.7, "ωB97M-V in C-PCM": 29.3}, "energy_without_thermal_terms_by_ωB97M-V_kJ_per_mol": -36.3, "centre": "Ge2", "centre's_charge": 1.33, "centre's_neighbours": [{"atoms": "Ge2–O5", "group": "O(Ge), which leaves", "length_ang": 1.821, "bond_order": 0.69, "charge": -0.93, "hydrogen_bonds_accepted": 1}, {"atoms": "Ge2–O1", "group": "OH", "length_ang": 1.803, "bond_order": 0.76, "charge": -0.89, "hydrogen_bonds_accepted": 0, "angle_from_the_leaving_atom": 99}, {"atoms": "Ge2–O3", "group": "OH", "length_ang": 1.823, "bond_order": 0.69, "charge": -0.87, "hydrogen_bonds_accepted": 1, "angle_from_the_leaving_atom": 98}, {"atoms": "Ge2–Ge4", "group": "GeH₃", "length_ang": 2.423, "bond_order": 0.9, "charge": 0.27, "angle_from_the_leaving_atom": 107}, {"atoms": "Ge2–F7", "group": "F", "length_ang": 2.497, "bond_order": 0.13, "charge": -0.74, "hydrogen_bonds_accepted": 1, "angle_from_the_leaving_atom": 171}]}, {"point": "intermediate 1", "what": "an adduct", "molecules": "Ge₃H₈O₃F⁻ + 3 H₂O", "free_energy_at_25_C_kJ_per_mol": {"ωB97M-V": 30.4, "PBE0-D3(BJ)": 37.9, "r²SCAN-D4": 26.3, "LC-ωPBE-D3(BJ)": 38.8, "ωB97M-V in C-PCM": 16.7}, "energy_without_thermal_terms_by_ωB97M-V_kJ_per_mol": -46.8, "centre": "Ge2", "centre's_charge": 1.36, "centre's_neighbours": [{"atoms": "Ge2–O5", "group": "O(Ge), which leaves", "length_ang": 1.907, "bond_order": 0.55, "charge": -0.92, "hydrogen_bonds_accepted": 2}, {"atoms": "Ge2–O1", "group": "OH", "length_ang": 1.836, "bond_order": 0.68, "charge": -0.85, "hydrogen_bonds_accepted": 1, "angle_from_the_leaving_atom": 91}, {"atoms": "Ge2–O3", "group": "OH", "length_ang": 1.826, "bond_order": 0.71, "charge": -0.89, "hydrogen_bonds_accepted": 0, "angle_from_the_leaving_atom": 90}, {"atoms": "Ge2–Ge4", "group": "GeH₃", "length_ang": 2.435, "bond_order": 0.89, "charge": 0.23, "angle_from_the_leaving_atom": 98}, {"atoms": "Ge2–F7", "group": "F", "length_ang": 1.979, "bond_order": 0.39, "charge": -0.7, "hydrogen_bonds_accepted": 0, "angle_from_the_leaving_atom": 175}]}, {"point": "saddle 2", "what": "Between the two ends of its descents, Ge2–O5 breaks.", "unstable_mode_per_cm": "70i", "that_mode_mostly_changes": ["Ge2–O5"], "free_energy_at_25_C_kJ_per_mol": {"ωB97M-V": 76.8, "PBE0-D3(BJ)": 73.8, "r²SCAN-D4": 63.1, "LC-ωPBE-D3(BJ)": 83.6, "ωB97M-V in C-PCM": 59.8}, "energy_without_thermal_terms_by_ωB97M-V_kJ_per_mol": -3.2, "centre": "Ge2", "centre's_charge": 1.38, "centre's_neighbours": [{"atoms": "Ge2–O5", "group": "O(Ge), which leaves", "length_ang": 2.771, "bond_order": 0.1, "charge": -0.97, "hydrogen_bonds_accepted": 3}, {"atoms": "Ge2–O1", "group": "OH", "length_ang": 1.795, "bond_order": 0.76, "charge": -0.9, "hydrogen_bonds_accepted": 0, "angle_from_the_leaving_atom": 67}, {"atoms": "Ge2–O3", "group": "OH", "length_ang": 1.801, "bond_order": 0.75, "charge": -0.87, "hydrogen_bonds_accepted": 1, "angle_from_the_leaving_atom": 85}, {"atoms": "Ge2–Ge4", "group": "GeH₃", "length_ang": 2.437, "bond_order": 0.9, "charge": 0.27, "angle_from_the_leaving_atom": 87}, {"atoms": "Ge2–F7", "group": "F", "length_ang": 1.808, "bond_order": 0.57, "charge": -0.61, "hydrogen_bonds_accepted": 0, "angle_from_the_leaving_atom": 163}]}, {"point": "the products' complex", "molecules": "Ge₂H₆O₃F⁻ + GeH₄O + 2 H₂O", "free_energy_at_25_C_kJ_per_mol": {"ωB97M-V": 34.5, "PBE0-D3(BJ)": 41.0, "r²SCAN-D4": 31.3, "LC-ωPBE-D3(BJ)": 43.0, "ωB97M-V in C-PCM": 27.3}, "energy_without_thermal_terms_by_ωB97M-V_kJ_per_mol": -43.6, "centre": "Ge2", "centre's_charge": 1.36, "centre's_neighbours": [{"atoms": "Ge2–O5", "group": "OH(Ge), which leaves", "length_ang": 4.091, "bond_order": 0, "charge": -0.92, "hydrogen_bonds_accepted": 0}, {"atoms": "Ge2–O1", "group": "OH", "length_ang": 1.832, "bond_order": 0.68, "charge": -0.85, "hydrogen_bonds_accepted": 1}, {"atoms": "Ge2–O3", "group": "OH", "length_ang": 1.822, "bond_order": 0.72, "charge": -0.9, "hydrogen_bonds_accepted": 0}, {"atoms": "Ge2–Ge4", "group": "GeH₃", "length_ang": 2.434, "bond_order": 0.9, "charge": 0.22}, {"atoms": "Ge2–F7", "group": "F", "length_ang": 2.039, "bond_order": 0.33, "charge": -0.66, "hydrogen_bonds_accepted": 1}, {"atoms": "Ge2–O8", "group": "OH", "length_ang": 1.891, "bond_order": 0.59, "charge": -0.89, "hydrogen_bonds_accepted": 1}]}], "barrier": {"at_25_C_kJ_per_mol": {"ωB97M-V": 76.8, "PBE0-D3(BJ)": 73.8, "r²SCAN-D4": 63.1, "LC-ωPBE-D3(BJ)": 83.6, "ωB97M-V in C-PCM": 59.8}, "range_over_the_methods_kJ_per_mol": 23.8, "that_range_as_percent_of_ωB97M-V's_barrier": 31, "by_ωB97M-V_it_runs": "from the separate reactants to saddle 2", "its_parts_by_ωB97M-V_kJ_per_mol": {"energy_in_a_vacuum": -97.0, "the_continuum": 93.8, "zero_point_energy": 13.3, "thermal_enthalpy": -6.9, "minus_T_times_entropy": 73.6}, "the_same_rise_by_the_structures'_B3LYP-D4_kJ_per_mol": 76.9}, "rates": [{"celsius": 25, "barrier_by_ωB97M-V_kJ_per_mol": 76.8, "log10_of_the_rate_per_second_with_1_mol_per_L_of_etchant": {"ωB97M-V": -0.7, "PBE0-D3(BJ)": -0.1, "r²SCAN-D4": 1.7, "LC-ωPBE-D3(BJ)": -1.8, "ωB97M-V in C-PCM": 2.3}, "log10_of_the_dilute_rate_constant_from_the_separate_reactants_by_ωB97M-V_L_per_mol_s": -0.7}, {"celsius": 80, "barrier_by_ωB97M-V_kJ_per_mol": 89.9, "log10_of_the_rate_per_second_with_1_mol_per_L_of_etchant": {"ωB97M-V": -0.4, "PBE0-D3(BJ)": 0.0, "r²SCAN-D4": 1.6, "LC-ωPBE-D3(BJ)": -1.4, "ωB97M-V in C-PCM": 2.1}}], "net_reaction": {"about": "That bond's reaction with the neutral reagent, between separate molecules in the continuum with no explicit water, each at 1 mol/L but for water, which is pure. Against eight measured equilibria, ωB97M-V's net reactions are 28 kJ/mol (109%) too favourable for the four in which HF replaces a borate's OH, and 6 (47%) off on average for the rest. Against the NBS tables (Wagman et al., J. Phys. Chem. Ref. Data 11, Suppl. 2, 1982), ωB97M-V in SMD hydrates a lone HF 14 kJ/mol (43%) too weakly, and a water 4 kJ/mol (16%) too strongly, which by itself makes the side with HF too high.", "smiles": "F + [OH][Ge]([OH])([GeH3])[O][GeH3] >> [OH][GeH3] + [OH][Ge]([OH])([F])[GeH3]", "free_energy_at_25_C_kJ_per_mol": {"ωB97M-V": -35.4, "PBE0-D3(BJ)": -32.5, "r²SCAN-D4": -36.4, "LC-ωPBE-D3(BJ)": -32.3, "CCSD(T)": -28.6, "ωB97M-V in C-PCM": -30.1}, "energy_without_thermal_terms_by_ωB97M-V_kJ_per_mol": -30.1}, "other_saddles_or_held_points": {"about": "These are the structures' own B3LYP-D4 energies, with no thermal terms, above the reactants' complex. None is on the paths above.", "list": [{"between": ["intermediate 1", "an adduct"], "is_a_saddle": true, "energy_kJ_per_mol": 80.1, "changing_bonds_ang": ["O–H 1.05", "O–H 1.22", "O–H 1.20", "O–H 1.48"]}, {"between": ["the products' complex", "an adduct"], "is_a_saddle": true, "energy_kJ_per_mol": 82.2, "changing_bonds_ang": ["O–H 1.17", "Ge–O 2.64", "O–H 1.26"]}]}, "starts_in_the_search": 9779, "series": ["Ge–OGeH₃, with GeH₃ or OH on the centre, in which what changes is the number of OH groups on the centre", "Ge(GeH₃)(OH)₂–OGeH₃ with each etchant"], "structures_ang": {"the separate cluster": ["O -1.070 2.349 0.867", "Ge -0.307 0.720 0.735", "O -0.500 0.260 2.472", "Ge 1.981 0.668 -0.117", "O -1.492 -0.248 -0.196", "Ge -1.241 -1.731 -1.219", "H -1.032 2.835 0.029", "H -0.035 -0.566 2.680", "H 2.518 -0.761 0.043", "H 2.806 1.661 0.714", "H 1.949 1.080 -1.596", "H -1.263 -2.951 -0.283", "H 0.112 -1.588 -1.937", "H -2.427 -1.726 -2.193"], "the reactants' complex": ["O 0.953 1.594 -1.551", "Ge 1.343 0.023 -0.790", "O 1.792 0.285 0.934", "Ge 3.096 -1.169 -1.976", "O -0.237 -0.864 -0.777", "Ge -0.591 -2.488 -0.029", "F -0.783 2.942 -0.195", "O -2.381 0.212 2.201", "O -0.098 1.881 2.092", "O -2.369 0.865 -0.453", "H 0.285 2.132 -1.025", "H 1.116 0.845 1.403", "H 3.420 -2.449 -1.193", "H 2.573 -1.517 -3.378", "H 4.338 -0.269 -2.073", "H 0.279 -3.529 -0.754", "H -0.256 -2.411 1.469", "H -2.089 -2.694 -0.285", "H -3.147 0.602 2.649", "H -2.498 0.439 1.241", "H -0.868 1.299 2.276", "H -0.358 2.352 1.253", "H -1.854 1.713 -0.382", "H -1.665 0.205 -0.656"], "saddle 1": ["O -0.618 -1.242 1.735", "Ge 0.042 -0.200 0.420", "O -0.145 1.556 0.873", "Ge 2.029 -0.879 -0.787", "O -1.345 -0.320 -0.755", "Ge -3.123 -0.297 -0.389", "F 1.890 0.363 2.001", "O -0.573 0.739 -3.119", "O 0.130 2.989 -1.536", "O 1.422 -1.470 3.664", "H 0.039 -1.410 2.449", "H 0.607 1.700 1.481", "H 2.922 0.353 -0.998", "H 2.769 -1.949 0.030", "H 1.621 -1.460 -2.156", "H -3.548 -1.733 -0.036", "H -3.372 0.670 0.780", "H -3.778 0.187 -1.692", "H 0.214 0.238 -3.379", "H -0.887 0.293 -2.289", "H -0.074 2.262 -2.163", "H 0.049 2.559 -0.656", "H 1.725 -0.730 3.047", "H 2.004 -2.220 3.474"], "intermediate 1": ["O 1.339 -0.491 1.724", "Ge -0.402 -0.511 1.142", "O -1.491 0.636 2.053", "Ge -1.188 -2.222 -0.401", "O -0.031 0.850 -0.141", "Ge 0.507 2.536 0.252", "F -0.738 -1.800 2.605", "O 3.153 -0.935 -0.336", "O -2.294 1.136 -1.670", "O 1.321 -0.037 -2.293", "H 1.421 -1.138 2.443", "H -1.819 0.178 2.843", "H -0.341 -3.492 -0.188", "H -2.657 -2.551 -0.070", "H -1.091 -1.796 -1.877", "H 1.477 2.936 -0.874", "H -0.739 3.440 0.255", "H 1.203 2.545 1.622", "H 0.773 0.284 -1.526", "H 2.548 -0.796 0.429", "H -2.890 1.656 -1.112", "H -1.479 1.022 -1.120", "H 0.814 -0.780 -2.655", "H 2.603 -0.671 -1.105"], "saddle 2": ["O -0.425 2.227 0.027", "Ge 0.940 1.410 0.859", "O 2.091 0.722 -0.343", "Ge 0.657 0.198 2.954", "O -0.875 -0.360 -0.258", "Ge -2.268 -1.080 0.576", "F 1.877 2.906 1.248", "O 1.361 1.336 -3.010", "O -1.084 -0.002 -2.831", "O 1.199 -1.853 -0.614", "H -0.946 1.434 -0.261", "H 1.931 -0.252 -0.444", "H 1.950 0.392 3.761", "H -0.546 0.802 3.691", "H 0.425 -1.281 2.626", "H -1.908 -2.502 1.077", "H -3.471 -1.176 -0.396", "H -2.664 -0.204 1.790", "H 1.678 1.196 -2.092", "H 0.494 0.868 -3.022", "H -1.037 -0.183 -1.832", "H -1.056 -0.876 -3.247", "H 0.325 -1.353 -0.453", "H 1.352 -2.367 0.192"], "the products' complex": ["O 1.111 -0.902 0.961", "Ge 0.584 0.840 1.175", "O 1.059 1.508 2.803", "Ge -0.983 1.938 -0.330", "O -2.887 -1.301 0.854", "Ge -2.146 -2.492 -0.297", "F -1.021 0.056 2.158", "O 2.162 1.491 0.360", "O 2.159 1.177 -2.316", "O 1.569 -1.523 -1.724", "H 0.437 -1.485 1.346", "H 0.371 1.264 3.441", "H -0.270 3.035 -1.144", "H -2.124 2.569 0.488", "H -1.569 0.893 -1.294", "H -3.295 -3.455 -0.631", "H -1.651 -1.744 -1.547", "H -0.984 -3.206 0.419", "H 1.383 1.664 -2.634", "H 2.963 1.103 0.746", "H 2.173 1.341 -1.333", "H -2.192 -0.781 1.330", "H 1.762 -0.621 -2.061", "H 1.389 -1.368 -0.769"]}, "run_times": ["search by a learned potential (OrbMol-v2) plus a model of solvation (24 atoms): 648 s on 32 vCPUs (AMD EPYC).", "convergence of saddles, with the descents to their ends, by B3LYP-D4 in C-PCM water, in PySCF, 4 runs (24 atoms): 716 to 956 s each on 8 vCPUs (AMD EPYC, Intel Xeon).", "relaxation of the lowest candidates by B3LYP-D4 in C-PCM water, in PySCF, 4 runs (14 to 24 atoms): 228 to 475 s each on 8 vCPUs (AMD EPYC, Intel Xeon).", "vibrations by B3LYP-D4 in C-PCM water, in PySCF, 6 runs (14 to 24 atoms): 234 to 1,165 s each on 16 vCPUs (AMD EPYC, Intel Xeon).", "def2-TZVPD single points in PySCF, in four functionals in SMD water, and in ωB97M-V also in C-PCM and a vacuum, 12 runs (2 to 24 atoms): 11 to 1,193 s each on 4 vCPUs (AMD EPYC, Intel Xeon).", "search by a learned potential (OrbMol-v2) plus a model of solvation, 2 runs (10 to 14 atoms): 93 to 170 s each on 16 vCPUs (Intel Xeon).", "relaxation of the lowest candidates by B3LYP-D4 in C-PCM water, in PySCF, 4 runs (2 to 10 atoms): 12 to 233 s each on 4 vCPUs (AMD EPYC, Intel Xeon).", "vibrations by B3LYP-D4 in C-PCM water, in PySCF, 4 runs (2 to 10 atoms): 7 to 180 s each on 4 vCPUs (AMD EPYC, Intel Xeon).", "search by a learned potential (OrbMol-v2) plus a model of solvation, 3 runs (2 to 10 atoms): 11 to 206 s each on 4 vCPUs (AMD EPYC)."]}